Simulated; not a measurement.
{"formula": "HfSnS4", "space_group": "P2/m", "property": "Mössbauer parameters", "of": {"nucleus": "119Sn"}, "method": {"name": "r²SCAN+rVV10", "program": "dft", "known_error": "In our tests its isomer shifts missed 27 measured ones by 0.12 mm/s on average, and its splittings were typically a quarter off, and too large for tin(II)."}, "notes": ["The parameters are for atoms at rest. Velocities are for the γ ray of 23.87 keV. The splitting has the sign of eQVzz, for the excited level's tabulated quadrupole moment Q of −132 mb (Stone, IAEA, INDC(NDS)-0833, 2021).", "The isomer shift is against CaSnO₃ or SnO₂, from the density at the nucleus by a straight line that is fitted to the measured shifts of 27 sites. How well it ranks similar crystals hasn't been tested.", "Spin–orbit coupling is left out, which can move the gradients at and beside Hf and Sn. In our tests it moved some heavy elements' by next to nothing, and Bi's in Bi₂Se₃ by over half."], "caution": "The crystal's structure or ground state is in some doubt; see the notes after the results.", "structure": {"cell": {"a": 6.377, "b": 3.636, "c": 5.933, "beta": 91.24}, "sites": [["Hf", "1a", 0, 0, 0], ["Sn", "1e", 0.5, 0.5, 0], ["S", "2m", 0.3311, 0, 0.7555], ["S", "2n", 0.1645, 0.5, 0.2454]], "relaxed_in": "r²SCAN+rVV10", "starting_structure": "a calculated one from the Alexandria database"}, "values": {"sites": {"Sn": {"isomer_shift_mm_per_s": 1.08, "quadrupole_splitting_mm_per_s": -0.47, "Vzz_1e21_V_per_m2": 5.71, "asymmetry": 0.11, "Vzz_axis": "towards a neighbouring S"}}}, "ground_state": {"method": "r²SCAN+rVV10", "program": "dft", "energy_above_hull_meV_per_atom": 60, "magnetic_order": "none"}, "notes_on_the_results": {"notes": ["By Löwdin's projections, Sn's valence shell holds 1.15 s and 1.97 p electrons, of which the p orbital along the axis of Vzz holds 0.65 electrons, and the two across it 0.66 each on average. These counts move charge from anions to cations, so they compare only between sites with like neighbours, and to about 0.03 electron. In our tests an imbalance of under 0.2 electron followed the gradient poorly. In a few test crystals an s electron was worth about +3.6 mm/s of shift, and a p electron −0.4.", "The remaining notes are on the crystal's structure and ground state.", "In r²SCAN+rVV10, a gap as narrow as this crystal's is often half the real one, or less."]}, "run_times": {"this_property": ["r²SCAN+rVV10 single point with electric field gradients (6 atoms, 280 k-points): 16 s on 4 vCPUs (AMD EPYC).", "r²SCAN+rVV10 single point (6 atoms, 280 k-points): 12 s on 4 vCPUs (AMD EPYC).", "Together these used 1.9 vCPU-minutes."]}}